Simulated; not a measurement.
{"formula": "MnP4O12", "space_group": "P2_1", "property": "relaxed structure and formation energy", "method": {"name": "r²SCAN+U (U = 1.7 eV on Mn)", "program": "dft", "known_error": "On oxides and halides with a U in our tests, it missed measured formation enthalpies by 0.03 eV per atom and volumes by 1% on average. Its competing phases and elements may have used one too. Put on one zero, their energies agreed within 0.13 meV per atom in nine of ten, but about one magnetic run in fifty ended in another state."}, "notes": ["A learned potential took the relaxation's first steps, and DFT finished it. No distortion of lower symmetry was looked for, except any that an order of spins or orbitals brings, so the crystal may be unstable against one.", "The hull is built from a list of measured and predicted phases of these elements, in the same method. Most of those were relaxed by a learned potential and then loosely by DFT, which in a few left the potential's cell as it was.", "The energies of the metals with a U, and of O₂, F₂ and Cl₂, each have a shift that is fitted to measured formation enthalpies.", "A label such as P1 counts that element's sites, in the structure's order.", "The formation energy is relative to Mn's fitted energy, black P (measured enthalpies usually start from red P or else from white P, which lies higher) and O₂'s fitted energy.", "In our tests on oxides, the gap in r²SCAN with a U missed measured ones by 0.5 eV on average, and was about as often too wide as too narrow.", "r²SCAN+U can choose the wrong magnetic order, or give one to a crystal that really has none."], "caution": "Some of these results are doubtful; see the notes after them.", "values": {"formation_energy_eV_per_atom": -2.212, "energy_above_hull_meV_per_atom": 41, "band_gap_eV": 1.5, "gap_is_direct": true, "least_direct_gap_eV": 1.5, "density_g_per_cm3": 2.61, "volume_Å3_per_atom": 13.89, "magnetic_order": "ferromagnetic", "kind_of_order_is_decided_in_this_method": false, "net_moment_μB_per_formula_unit": 3.0, "dimensions_of_bonding": 3, "is_polar": true, "nearest_neighbours_Å": {"P–O": 1.45, "Mn–O": 1.85}, "neighbours": {"Mn": "6 O at 1.85 to 1.92 Å [MnO₆ octahedron]", "P1, P2, P3 and P4": "4 O at 1.45 to 1.65 Å", "O1, O2, O4, O5, O6 and O7": "1 P at 1.50 to 1.54 Å and 1 Mn at 1.85 to 1.92 Å (P–O–Mn 129 to 139°)", "O3 and O8": "1 P at 1.45 Å", "O9, O10, O11 and O12": "2 P at 1.56 to 1.65 Å (124 to 147° apart)"}, "lowest_mixture_of_other_formulas": [{"formula": "MnP3O9", "space_group": "Pccn", "share_of_atoms": 0.765, "formation_energy_eV_per_atom": -2.347, "structure_is_from": "the Materials Project"}, {"formula": "P2O5", "space_group": "Pnma", "share_of_atoms": 0.206, "formation_energy_eV_per_atom": -2.224, "structure_is_from": "the Materials Project"}, {"formula": "O2", "share_of_atoms": 0.029}], "energy_above_that_mixture_meV_per_atom": 41}, "structure": {"cell": {"a": 5.018, "b": 13.242, "c": 7.259, "beta": 101.63}, "sites": [["Mn", "2a", 0.009, -0.0001, 0.0139], ["P", "2a", 0.2758, 0.5943, 0.3624], ["P", "2a", 0.3854, 0.9449, 0.4103], ["P", "2a", 0.4686, 0.3633, 0.9303], ["P", "2a", 0.4816, 0.136, 0.949], ["O", "2a", 0.1228, 0.5086, 0.2431], ["O", "2a", 0.1336, 0.9829, 0.273], ["O", "2a", 0.1365, 0.688, 0.3862], ["O", "2a", 0.1968, 0.3781, 0.9835], ["O", "2a", 0.2139, 0.1212, 1.0091], ["O", "2a", 0.2827, 0.5785, 0.9344], ["O", "2a", 0.3037, 0.9272, 0.9624], ["O", "2a", 0.3531, 0.8945, 0.5813], ["O", "2a", 0.4192, 0.5429, 0.5536], ["O", "2a", 0.4423, 0.7511, 0.0211], ["O", "2a", 0.4464, 0.3756, 0.7135], ["O", "2a", 0.4586, 0.1149, 0.7354]], "relaxed_in": "r²SCAN+U (U = 1.7 eV on Mn)", "before_relaxation": {"source": "a calculated one from the Alexandria database", "space_group": "P2_1", "cell": {"a": 5.102, "b": 13.451, "c": 7.393, "beta": 101.4}, "sites": [["Mn", "2a", 0.0078, 0, 0.0068], ["P", "2a", 0.2756, 0.5928, 0.3695], ["P", "2a", 0.3786, 0.9456, 0.4032], ["P", "2a", 0.4708, 0.3636, 0.9323], ["P", "2a", 0.4832, 0.1367, 0.9411], ["O", "2a", 0.129, 0.5069, 0.2514], ["O", "2a", 0.1316, 0.9843, 0.2669], ["O", "2a", 0.1329, 0.6837, 0.3999], ["O", "2a", 0.2014, 0.3778, 0.986], ["O", "2a", 0.2156, 0.1212, 0.998], ["O", "2a", 0.2842, 0.58, 0.9424], ["O", "2a", 0.3027, 0.925, 0.9576], ["O", "2a", 0.3382, 0.8942, 0.5695], ["O", "2a", 0.4254, 0.542, 0.5571], ["O", "2a", 0.4449, 0.7511, 0.0249], ["O", "2a", 0.4503, 0.3774, 0.7181], ["O", "2a", 0.4639, 0.1177, 0.7294]]}}, "notes_on_the_results": {"notes": ["Through its 6 O, Mn shares corners with 6 P. Through their 4 O, P1 and P2 each share corners with 1 Mn and 2 P (P–O–P 124 to 132°). Through their 4 O, P3 and P4 each share corners with 2 Mn and 2 P (P–O–P 124 to 147°).", "Another structure of this formula, one from the Materials Project in space group Pbcn, lies 9 meV per atom below the crystal. That structure has a formation energy of −2.221 eV per atom and 13.3 Å³ per atom, and is listed with 68 atoms in its primitive cell. On its own mesh of k-points, that structure's gap is 2.0 eV in r²SCAN+U (a full calculation may find another magnetic order, and a gap that differs by about 1 eV).", "The magnetic order is undecided, since the lowest states are too close to rank with confidence.", "Occupations of the d shells' natural orbitals, out of 1 for each spin, with U = 1.7 eV on Mn: Mn, majority 0.99 × 3, 0.47, 0.43 and minority 0.31, 0.29, 0.15, 0.13, 0.11.", "The band gap is direct, at the zone-boundary point k = (0.5, 0, 0). Both edges of the gap belong to the majority spin. The valence bands are as high at the zone-boundary point k = (0.5, 0, −0.5), to within 0.01 eV. Here k is in the reciprocal axes of the conventional cell."]}, "run_times": {"relaxation_and_ground_state": ["The learned potential PET-OMat, first guess at the structure, which DFT may not use (34 atoms): 14 s on 4 vCPUs (Intel Xeon).", "r²SCAN+U single point, 22 runs (spin-polarised): from 14 s (34 atoms, 20 k-points, light settings) to 80 s (68 atoms, 40 k-points) on 16 vCPUs (AMD EPYC), summing to 9.6 min.", "r²SCAN+U single point (34 atoms, 20 k-points, light settings): 31 s on 4 vCPUs (AMD EPYC).", "r²SCAN+U relaxation (34 atoms, 24 k-points, spin-polarised, 7 steps): 44 s on 16 vCPUs (AMD EPYC).", "r²SCAN+U single point with band energies, 2 runs (34 atoms, 80 k-points, spin-polarised): 63 s (bands at 25 k-points) and 97 s (bands at 65 k-points) on 16 vCPUs (AMD EPYC).", "Together these used 3.5 vCPU-hours."]}}